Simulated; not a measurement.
{"formula": "YbAcS3", "space_group": "Cmcm", "property": "effective masses", "method": {"name": "r²SCAN without spin–orbit coupling or phonons, as the bare bands' conductivity masses, averaged over each edge's carriers at 300 K", "program": "The DFT code and BoltzTraP2 26.3.1", "known_error": "Our tests don't cover masses that fail their checks, or that are from a gap under 0.1 eV."}, "notes": ["The remaining notes are on the crystal's structure and ground state.", "r²SCAN binds trivalent Yb too weakly, by about 0.6 eV for each Yb atom beyond its usual error, and divalent YbCl₂ by 0.4, in our tests against measurement. It also puts Yb's filled 4f levels too high, which narrows the gap of a compound of divalent Yb or closes it.", "Beside the open 4f shell of trivalent Ce, Eu or Yb, the gap in r²SCAN usually opens at the 4f levels, and was 4 to 8 times too narrow in our tests on five oxides.", "r²SCAN can choose the wrong magnetic order, or give one to a crystal that really has none."], "caution": "Some of these results are doubtful; see the notes after them.", "structure": {"cell": {"a": 4.046, "b": 12.727, "c": 9.756}, "sites": [["Yb", "4a", 0, 0, 0], ["Ac", "4c", 0, 0.2545, 0.25], ["S", "4c", 0, 0.9245, 0.25], ["S", "8f", 0, 0.3606, 0.5592]], "relaxed_in": "r²SCAN", "starting_structure": "a guess, made by putting other elements into another crystal's structure, and relaxing or resizing it with learned potentials"}, "values": {"electron_mass_mₑ": null, "hole_mass_mₑ": null}, "ground_state": {"method": "r²SCAN", "program": "dft", "energy_above_hull_meV_per_atom": 8, "magnetic_order": "antiferromagnetic"}, "notes_on_the_results": {"notes": ["Carrier masses, by BoltzTraP2 on the DFT code's bands in r²SCAN without spin–orbit coupling, whose gap is 0.05 eV. They are averaged over the carriers in all of a band edge's valleys at 300 K, with one relaxation time, and over magnetic domains. The figures in these notes are only a guide, and aren't given as values.", "Electrons: 4.24 mₑ along b, 8.38 along a and 10.4 along c, with a harmonic mean of 6.65. Their density-of-states mass, with all bands and valleys, is 10.4 mₑ. At the edge's own wavevector, the next band of its spin lies 0.10 eV higher. Among the states within 0.1 eV of the edge, that vertical distance falls to zero.", "Holes: 0.60 mₑ along a, 0.97 along c and 1.08 along b, with a harmonic mean of 0.82. Their density-of-states mass, with all bands and valleys, is 0.83 mₑ. At the edge's own wavevector, the next band of its spin lies 0.05 eV lower. Among the states within 0.1 eV of the edge, that vertical distance falls to zero.", "The magnetic cell is twice as large as the crystal's primitive cell. That folds the bands, so the next band can be the same one, brought from another wavevector.", "With a gap under 0.1 eV the masses are unsure, since a slight error in the levels could close it, or change a light mass greatly."]}, "run_times": {"this_property": ["r²SCAN single point with band energies, 7 runs (20 atoms, 192 k-points, spin-polarised): from 1.9 min (bands at 40 k-points) to 13 min (bands at 320 k-points) on 16 vCPUs (AMD EPYC), summing to 42 min.", "BoltzTraP2, band interpolation and Boltzmann transport (20 atoms, 14 bands, 579 irreducible k-points): 21 s on 4 vCPUs (AMD EPYC).", "Together these used 11 vCPU-hours."]}}